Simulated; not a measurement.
{"material": "amorphous Ti₀.₉Ga₀.₁O₁.₉₅ on 4H-SiC", "family": "amorphous insulators on GaN and silicon carbide", "design": {"channel": "4H-SiC", "host": "Ti", "guest": "Ga", "share": 0.1, "nitrogen": 0}, "what": "one periodic stack of amorphous Ti₀.₉Ga₀.₁O₁.₉₅ and 4H-SiC(0001), with two interfaces", "formula": "Ga4Ti31C120H24O80Si120", "method": "Quenched from the melt with the learned potential PET-MAD, and partly relaxed in r²SCAN with the channel's inner planes held. The barriers use this stack's line-up, HSE06 edges for the channel, and dielectric-dependent PBE0 edges for the vibrating glass. The channel is two mirrored halves, whose backs are capped with hydrogen and face each other across a gap.", "check_against_measurements": {"summary": "Barriers for holes were compared with 18 photoemission values from three groups, mostly of simple oxides on GaN. A change of insulator within one group's values was 0.63 eV off, against 1.03 eV for predicting no change, but among the metal oxides alone it was hardly better than predicting no change. Barriers for electrons failed the same check (1.6 eV off, no better than no change), and oxynitrides, the interface's own dipole and the other properties are unchecked.", "properties": {"barrier for holes": {"bar": "missed, with an error in a change of 0.63 eV, where 0.5 was allowed and predicting no change gives 1.03", "least_change_taken_as_resolved": "0.65 eV"}}, "failed": {"barrier for electrons": "an error in a change of 1.63 eV, against a bar of 0.50 and 1.60 for predicting no change"}}, "known_limit": "Against 12 measured cases on GaN and SiC, ten of this method's conduction edges were within about 0.8 eV, as often high as low. MgO's was about 3 eV too low, and that of an oxide of Al and Ti 1.5 eV too high. So a change in the barrier for electrons between insulators was no better than predicting none.", "caveats": ["By our own rule, a cell is partly crystallised if its cations' strongest Bragg peak is over half a perfect crystal's. Glassy ones have 0.15 to 0.4 of it, and some lie between.", "The hybrid's gaps of these glasses can miss those of real films by about 2 eV either way. Silica's is 9.9 eV against a measured 8.9 (Afanas'ev and Stesmans, 2000), and MgO's barriers on GaN are 2.3 eV for holes and 0.1 for electrons, against a measured 1.2 and 2.8 (Supardan and colleagues, 2019)."], "quench_ps": 13.8, "partly_crystallised": false, "strongest_bragg_peak_of_the_cations": 0.271, "barriers_ev": {"electrons": -0.224, "holes": 1.859}, "r2scan_gap_at_one_k_point_ev": 1.703, "largest_force_left_ev_angstrom": 0.121, "structure_from_learned_potential": {"lattice_angstrom": [[9.228, 5.328, 0.0], [-9.228, 5.328, 0.0], [0.0, 0.0, 45.704]], "sites_fractional": [["Si", 0.0024, 0.5073, 0.6003], ["Si", 0.1675, 0.8391, 0.5993], ["Si", 0.0024, 0.0086, 0.5997], ["Si", 0.167, 0.3405, 0.6004], ["Si", 0.3325, 0.67, 0.5997], ["Si", 0.3355, 0.1695, 0.5986], ["Si", 0.5033, 0.5029, 0.6004], ["Si", 0.6669, 0.8403, 0.601], ["Si", 0.5025, 0.0041, 0.5993], ["Si", 0.6668, 0.3363, 0.599], ["Si", 0.8331, 0.6689, 0.6], ["Si", 0.8344, 0.171, 0.5996], ["C", 0.1673, 0.6717, 0.5855], ["C", 0.3352, 0.0024, 0.5853], ["C", 0.1692, 0.1734, 0.586], ["C", 0.3357, 0.5035, 0.5867], ["C", 0.5, 0.8361, 0.5862], ["C", 0.5012, 0.3365, 0.5852], ["C", 0.6678, 0.6723, 0.5869], ["C", 0.8343, 0.004, 0.586], ["C", 0.6684, 0.1705, 0.5855], ["C", 0.8341, 0.5029, 0.5859], ["C", 0.9992, 0.8382, 0.5863], ["C", 0.0003, 0.3387, 0.5861], ["Si", 0.1667, 0.6675, 0.5446], ["Si", 0.3336, 1.0, 0.5444], ["Si", 0.167, 0.1681, 0.5447], ["Si", 0.3337, 0.5003, 0.5451], ["Si", 0.4998, 0.8336, 0.5448], ["Si", 0.5001, 0.334, 0.5444], ["Si", 0.6668, 0.6679, 0.5451], ["Si", 0.8334, 0.0003, 0.5448], ["Si", 0.6671, 0.1674, 0.5445], ["Si", 0.8336, 0.5003, 0.5447], ["Si", 0.9994, 0.8341, 0.5448], ["Si", 0.9999, 0.3344, 0.5449], ["C", 0.1667, 0.5, 0.5309], ["C", 0.3333, 0.8333, 0.5309], ["C", 0.1667, 1.0, 0.5309], ["C", 0.3333, 0.3333, 0.5309], ["C", 0.5, 0.6667, 0.5309], ["C", 0.5, 0.1667, 0.5309], ["C", 0.6667, 0.5, 0.5309], ["C", 0.8333, 0.8333, 0.5309], ["C", 0.6667, 1.0, 0.5309], ["C", 0.8333, 0.3333, 0.5309], ["C", 0.0, 0.6667, 0.5309], ["C", 0.0, 0.1667, 0.5309], ["Si", 0.1667, 0.5, 0.4894], ["Si", 0.3333, 0.8333, 0.4894], ["Si", 0.1667, 1.0, 0.4894], ["Si", 0.3333, 0.3333, 0.4894], ["Si", 0.5, 0.6667, 0.4894], ["Si", 0.5, 0.1667, 0.4894], ["Si", 0.6667, 0.5, 0.4894], ["Si", 0.8333, 0.8333, 0.4894], ["Si", 0.6667, 1.0, 0.4894], ["Si", 0.8333, 0.3333, 0.4894], ["Si", 0.0, 0.6667, 0.4894], ["Si", 0.0, 0.1667, 0.4894], ["C", 0.1667, 0.6667, 0.4756], ["C", 0.3333, 0.0, 0.4756], ["C", 0.1667, 0.1667, 0.4756], ["C", 0.3333, 0.5, 0.4756], ["C", 0.5, 0.8333, 0.4756], ["C", 0.5, 0.3333, 0.4756], ["C", 0.6667, 0.6667, 0.4756], ["C", 0.8333, 0.0, 0.4756], ["C", 0.6667, 0.1667, 0.4756], ["C", 0.8333, 0.5, 0.4756], ["C", 0.0, 0.8333, 0.4756], ["C", 0.0, 0.3333, 0.4756], ["Si", 0.1667, 0.6667, 0.4343], ["Si", 0.3333, 0.0, 0.4343], ["Si", 0.1667, 0.1667, 0.4343], ["Si", 0.3333, 0.5, 0.4343], ["Si", 0.5, 0.8333, 0.4343], ["Si", 0.5, 0.3333, 0.4343], ["Si", 0.6667, 0.6667, 0.4343], ["Si", 0.8333, 0.0, 0.4343], ["Si", 0.6667, 0.1667, 0.4343], ["Si", 0.8333, 0.5, 0.4343], ["Si", 0.0, 0.8333, 0.4343], ["Si", 0.0, 0.3333, 0.4343], ["C", 1.0, 0.5, 0.4207], ["C", 0.1667, 0.8333, 0.4207], ["C", 0.0, 0.0, 0.4207], ["C", 0.1667, 0.3333, 0.4207], ["C", 0.3333, 0.6667, 0.4207], ["C", 0.3333, 0.1667, 0.4207], ["C", 0.5, 0.5, 0.4207], ["C", 0.6667, 0.8333, 0.4207], ["C", 0.5, 1.0, 0.4207], ["C", 0.6667, 0.3333, 0.4207], ["C", 0.8333, 0.6667, 0.4207], ["C", 0.8333, 0.1667, 0.4207], ["Si", 1.0, 0.5, 0.3792], ["Si", 0.1667, 0.8333, 0.3792], ["Si", 0.0, 0.0, 0.3792], ["Si", 0.1667, 0.3333, 0.3792], ["Si", 0.3333, 0.6667, 0.3792], ["Si", 0.3333, 0.1667, 0.3792], ["Si", 0.5, 0.5, 0.3792], ["Si", 0.6667, 0.8333, 0.3792], ["Si", 0.5, 1.0, 0.3792], ["Si", 0.6667, 0.3333, 0.3792], ["Si", 0.8333, 0.6667, 0.3792], ["Si", 0.8333, 0.1667, 0.3792], ["C", 0.1667, 0.6667, 0.3654], ["C", 0.3333, 0.0, 0.3654], ["C", 0.1667, 0.1667, 0.3654], ["C", 0.3333, 0.5, 0.3654], ["C", 0.5, 0.8333, 0.3654], ["C", 0.5, 0.3333, 0.3654], ["C", 0.6667, 0.6667, 0.3654], ["C", 0.8333, 0.0, 0.3654], ["C", 0.6667, 0.1667, 0.3654], ["C", 0.8333, 0.5, 0.3654], ["C", 0.0, 0.8333, 0.3654], ["C", 0.0, 0.3333, 0.3654], ["H", 0.1667, 0.6667, 0.342], ["H", 0.3333, 0.0, 0.342], ["H", 0.1667, 0.1667, 0.342], ["H", 0.3333, 0.5, 0.342], ["H", 0.5, 0.8333, 0.342], ["H", 0.5, 0.3333, 0.342], ["H", 0.6667, 0.6667, 0.342], ["H", 0.8333, 0.0, 0.342], ["H", 0.6667, 0.1667, 0.342], ["H", 0.8333, 0.5, 0.342], ["H", 0.0, 0.8333, 0.342], ["H", 0.0, 0.3333, 0.342], ["Si", 0.9973, 0.4983, 0.9992], ["Si", 0.1664, 0.8356, 0.0001], ["Si", 0.9959, 0.9978, 0.9996], ["Si", 0.1644, 0.3293, 0.9988], ["Si", 0.3316, 0.6685, 0.0012], ["Si", 0.3309, 0.1661, 0.0003], ["Si", 0.4976, 0.5022, 0.0001], ["Si", 0.6652, 0.8357, 0.9993], ["Si", 0.4984, 0.002, 0.0013], ["Si", 0.6639, 0.3329, 0.9995], ["Si", 0.8336, 0.6678, 0.001], ["Si", 0.8308, 0.1699, 0.9998], ["C", 0.1635, 0.6668, 0.013], ["C", 0.332, 0.0011, 0.0144], ["C", 0.1636, 0.1639, 0.0135], ["C", 0.3297, 0.4994, 0.0133], ["C", 0.5002, 0.8347, 0.014], ["C", 0.4978, 0.3345, 0.013], ["C", 0.6658, 0.6691, 0.0134], ["C", 0.8311, 0.0013, 0.0129], ["C", 0.6644, 0.1677, 0.0143], ["C", 0.8315, 0.4999, 0.0135], ["C", 1.0, 0.8343, 0.014], ["C", 0.0004, 0.3338, 0.0133], ["Si", 0.1657, 0.6664, 0.0549], ["Si", 0.333, 0.0003, 0.0554], ["Si", 0.1658, 0.166, 0.0549], ["Si", 0.3323, 0.4995, 0.0549], ["Si", 0.5007, 0.8338, 0.0553], ["Si", 0.4997, 0.3335, 0.0548], ["Si", 0.6665, 0.6673, 0.055], ["Si", 0.8329, 0.0003, 0.0548], ["Si", 0.6664, 0.1671, 0.0552], ["Si", 0.8331, 0.4997, 0.0549], ["Si", 0.0004, 0.8338, 0.0552], ["Si", 0.0003, 0.3335, 0.0547], ["C", 0.1667, 0.5, 0.0687], ["C", 0.3333, 0.8333, 0.0687], ["C", 0.1667, 1.0, 0.0687], ["C", 0.3333, 0.3333, 0.0687], ["C", 0.5, 0.6667, 0.0687], ["C", 0.5, 0.1667, 0.0687], ["C", 0.6667, 0.5, 0.0687], ["C", 0.8333, 0.8333, 0.0687], ["C", 0.6667, 1.0, 0.0687], ["C", 0.8333, 0.3333, 0.0687], ["C", 0.0, 0.6667, 0.0687], ["C", 0.0, 0.1667, 0.0687], ["Si", 0.1667, 0.5, 0.1102], ["Si", 0.3333, 0.8333, 0.1102], ["Si", 0.1667, 1.0, 0.1102], ["Si", 0.3333, 0.3333, 0.1102], ["Si", 0.5, 0.6667, 0.1102], ["Si", 0.5, 0.1667, 0.1102], ["Si", 0.6667, 0.5, 0.1102], ["Si", 0.8333, 0.8333, 0.1102], ["Si", 0.6667, 1.0, 0.1102], ["Si", 0.8333, 0.3333, 0.1102], ["Si", 0.0, 0.6667, 0.1102], ["Si", 0.0, 0.1667, 0.1102], ["C", 0.1667, 0.6667, 0.124], ["C", 0.3333, 0.0, 0.124], ["C", 0.1667, 0.1667, 0.124], ["C", 0.3333, 0.5, 0.124], ["C", 0.5, 0.8333, 0.124], ["C", 0.5, 0.3333, 0.124], ["C", 0.6667, 0.6667, 0.124], ["C", 0.8333, 0.0, 0.124], ["C", 0.6667, 0.1667, 0.124], ["C", 0.8333, 0.5, 0.124], ["C", 0.0, 0.8333, 0.124], ["C", 0.0, 0.3333, 0.124], ["Si", 0.1667, 0.6667, 0.1653], ["Si", 0.3333, 0.0, 0.1653], ["Si", 0.1667, 0.1667, 0.1653], ["Si", 0.3333, 0.5, 0.1653], ["Si", 0.5, 0.8333, 0.1653], ["Si", 0.5, 0.3333, 0.1653], ["Si", 0.6667, 0.6667, 0.1653], ["Si", 0.8333, 0.0, 0.1653], ["Si", 0.6667, 0.1667, 0.1653], ["Si", 0.8333, 0.5, 0.1653], ["Si", 0.0, 0.8333, 0.1653], ["Si", 0.0, 0.3333, 0.1653], ["C", 1.0, 0.5, 0.1789], ["C", 0.1667, 0.8333, 0.1789], ["C", 0.0, 0.0, 0.1789], ["C", 0.1667, 0.3333, 0.1789], ["C", 0.3333, 0.6667, 0.1789], ["C", 0.3333, 0.1667, 0.1789], ["C", 0.5, 0.5, 0.1789], ["C", 0.6667, 0.8333, 0.1789], ["C", 0.5, 1.0, 0.1789], ["C", 0.6667, 0.3333, 0.1789], ["C", 0.8333, 0.6667, 0.1789], ["C", 0.8333, 0.1667, 0.1789], ["Si", 1.0, 0.5, 0.2204], ["Si", 0.1667, 0.8333, 0.2204], ["Si", 0.0, 0.0, 0.2204], ["Si", 0.1667, 0.3333, 0.2204], ["Si", 0.3333, 0.6667, 0.2204], ["Si", 0.3333, 0.1667, 0.2204], ["Si", 0.5, 0.5, 0.2204], ["Si", 0.6667, 0.8333, 0.2204], ["Si", 0.5, 1.0, 0.2204], ["Si", 0.6667, 0.3333, 0.2204], ["Si", 0.8333, 0.6667, 0.2204], ["Si", 0.8333, 0.1667, 0.2204], ["C", 0.1667, 0.6667, 0.2342], ["C", 0.3333, 0.0, 0.2342], ["C", 0.1667, 0.1667, 0.2342], ["C", 0.3333, 0.5, 0.2342], ["C", 0.5, 0.8333, 0.2342], ["C", 0.5, 0.3333, 0.2342], ["C", 0.6667, 0.6667, 0.2342], ["C", 0.8333, 0.0, 0.2342], ["C", 0.6667, 0.1667, 0.2342], ["C", 0.8333, 0.5, 0.2342], ["C", 0.0, 0.8333, 0.2342], ["C", 0.0, 0.3333, 0.2342], ["H", 0.1667, 0.6667, 0.2576], ["H", 0.3333, 0.0, 0.2576], ["H", 0.1667, 0.1667, 0.2576], ["H", 0.3333, 0.5, 0.2576], ["H", 0.5, 0.8333, 0.2576], ["H", 0.5, 0.3333, 0.2576], ["H", 0.6667, 0.6667, 0.2576], ["H", 0.8333, 0.0, 0.2576], ["H", 0.6667, 0.1667, 0.2576], ["H", 0.8333, 0.5, 0.2576], ["H", 0.0, 0.8333, 0.2576], ["H", 0.0, 0.3333, 0.2576], ["O", 0.4101, 0.4352, 0.7283], ["Ti", 0.8259, 0.3376, 0.9436], ["O", 0.1896, 0.1961, 0.8587], ["O", 0.8405, 0.061, 0.6833], ["Ti", 0.8396, 0.8184, 0.9416], ["O", 0.2936, 0.7858, 0.8572], ["O", 0.1693, 0.3091, 0.9635], ["Ti", 0.8101, 0.6467, 0.718], ["O", 0.6649, 0.8626, 0.6364], ["O", 0.8371, 0.5551, 0.6863], ["O", 0.6754, 0.2169, 0.7959], ["O", 0.1372, 0.6592, 0.6843], ["Ga", 0.2325, 0.2613, 0.7193], ["O", 0.3422, 0.6874, 0.9654], ["Ti", 0.499, 0.053, 0.7894], ["O", 0.1465, 0.1718, 0.6833], ["O", 0.6579, 0.6587, 0.7389], ["Ti", 0.8783, 0.2776, 0.8156], ["O", 0.0725, 0.343, 0.8235], ["O", 0.3189, 0.6607, 0.6352], ["O", 0.5091, 0.5274, 0.7894], ["O", 0.8238, 0.1859, 0.9646], ["Ti", 0.666, 0.9903, 0.6649], ["Ti", 0.2037, 0.2106, 0.9331], ["O", 0.2743, 0.1258, 0.7347], ["O", 0.2256, 0.0473, 0.9148], ["O", 0.8544, 0.2734, 0.909], ["Ti", 0.5354, 0.5257, 0.8338], ["O", 0.6543, 0.3326, 0.6351], ["O", 0.811, 0.0836, 0.8164], ["O", 0.0862, 0.5467, 0.738], ["Ti", 0.8115, 0.6273, 0.8907], ["O", 0.4695, 0.7321, 0.747], ["O", 0.6132, 0.7443, 0.8208], ["O", 0.3335, 0.5583, 0.6892], ["O", 0.0649, 0.6687, 0.8132], ["Ti", 0.1928, 0.5434, 0.6636], ["O", 0.9894, 0.7668, 0.7307], ["O", 0.9799, 0.6333, 0.8728], ["O", 0.5268, 0.0496, 0.7484], ["O", 0.0166, 0.5288, 0.6361], ["Ga", 0.4897, 0.8903, 0.726], ["O", 0.977, 0.9797, 0.9636], ["O", 0.8317, 0.3374, 0.8486], ["O", 0.8314, 0.6512, 0.6357], ["O", 0.8058, 0.2687, 0.7311], ["O", 0.0348, 0.3585, 0.6837], ["Ti", 0.7207, 0.9267, 0.8402], ["Ti", 0.1207, 0.6015, 0.7826], ["O", 0.4025, 0.911, 0.9161], ["Ti", 0.7432, 0.3309, 0.7604], ["O", 0.4852, 0.9932, 0.9654], ["Ti", 0.4872, 0.5422, 0.9262], ["Ti", 0.4788, 0.8223, 0.9423], ["O", 0.1514, 0.3502, 0.6361], ["O", 0.6496, 0.6333, 0.6872], ["O", 0.6819, 0.6456, 0.9184], ["O", 0.7638, 0.5099, 0.7488], ["Ti", 0.921, 0.4199, 0.8823], ["O", 0.8358, 0.1636, 0.6355], ["Ti", 0.146, 0.7431, 0.7255], ["Ga", 0.0012, 0.6813, 0.6589], ["O", 0.325, 0.1556, 0.964], ["Ti", 0.0485, 0.0171, 0.8801], ["O", 0.6621, 0.8381, 0.9618], ["Ti", 0.5543, 0.4704, 0.7555], ["Ti", 0.0015, 0.3613, 0.7233], ["O", 0.1563, 0.847, 0.6349], ["Ti", 0.506, 0.1686, 0.66], ["Ti", 0.1243, 0.7619, 0.8479], ["O", 0.4938, 0.5111, 0.9646], ["O", 0.5906, 0.1004, 0.6861], ["O", 0.2854, 0.6013, 0.7949], ["O", 0.5067, 0.8939, 0.7985], ["O", 0.143, 0.9426, 0.8546], ["O", 0.2056, 0.775, 0.764], ["O", 0.3544, 0.0587, 0.8083], ["O", 0.0203, 0.038, 0.6356], ["O", 0.5234, 0.4988, 0.6357], ["Ti", 0.3379, 0.1424, 0.8429], ["O", 0.4421, 0.1069, 0.8674], ["O", 0.6121, 0.9497, 0.866], ["Ti", 0.5057, 0.6407, 0.709], ["O", 0.0306, 0.8562, 0.679], ["O", 0.9253, 0.4109, 0.7826], ["O", 0.1775, 0.8511, 0.9639], ["O", 0.4622, 0.6934, 0.9154], ["O", 0.6685, 0.329, 0.9639], ["Ti", 0.9979, 0.1872, 0.6621], ["Ti", 0.3124, 0.9928, 0.9409], ["O", 0.8413, 0.6858, 0.9651], ["O", 0.3262, 0.8983, 0.7156], ["O", 0.3492, 0.3649, 0.9132], ["O", 0.1031, 0.4403, 0.8796], ["O", 0.5384, 0.2838, 0.753], ["O", 0.9827, 0.4846, 0.9634], ["O", 0.3388, 0.1545, 0.6339], ["O", 0.8052, 0.4745, 0.9095], ["O", 0.4652, 0.3328, 0.8325], ["O", 0.3781, 0.5147, 0.8505], ["Ga", 0.4428, 0.9389, 0.8755], ["O", 0.8814, 0.952, 0.8612], ["Ti", 0.1592, 0.0139, 0.6622], ["Ti", 0.1875, 0.3736, 0.8548], ["Ti", 0.4215, 0.1183, 0.7215], ["O", 0.5207, 0.0209, 0.635], ["O", 0.937, 0.8304, 0.9076], ["O", 0.5661, 0.8399, 0.6951], ["O", 0.6896, 0.5839, 0.86], ["Ti", 0.4735, 0.7101, 0.7887], ["O", 0.3357, 0.0771, 0.6829], ["Ti", 0.6547, 0.4938, 0.6622], ["O", 0.05, 0.1407, 0.9095], ["O", 0.5496, 0.3317, 0.6849], ["O", 0.0926, 0.2781, 0.7385]]}, "structure_after_r2scan": {"lattice_angstrom": [[9.228, 5.328, 0.0], [-9.228, 5.328, 0.0], [0.0, 0.0, 45.704]], "sites_fractional": [["Si", 0.0028, 0.5041, 0.5999], ["Si", 0.1686, 0.8367, 0.599], ["Si", 0.0034, 0.0042, 0.6], ["Si", 0.1674, 0.3372, 0.6003], ["Si", 0.333, 0.667, 0.5996], ["Si", 0.3368, 0.1662, 0.5994], ["Si", 0.5041, 0.5007, 0.5999], ["Si", 0.6667, 0.8365, 0.6006], ["Si", 0.5036, 0.0021, 0.5996], ["Si", 0.6681, 0.3338, 0.5986], ["Si", 0.8352, 0.6674, 0.5995], ["Si", 0.835, 0.1676, 0.5994], ["C", 0.1682, 0.6695, 0.5856], ["C", 0.3362, 0.0006, 0.5856], ["C", 0.1701, 0.1704, 0.5867], ["C", 0.336, 0.5009, 0.5866], ["C", 0.5001, 0.8339, 0.5863], ["C", 0.5011, 0.3335, 0.5855], ["C", 0.669, 0.6701, 0.5867], ["C", 0.8354, 0.001, 0.5863], ["C", 0.6694, 0.1681, 0.5857], ["C", 0.8349, 0.501, 0.5858], ["C", 0.0007, 0.836, 0.5862], ["C", 0.0009, 0.3358, 0.5862], ["Si", 0.1669, 0.6673, 0.5445], ["Si", 0.334, 0.9997, 0.5445], ["Si", 0.1674, 0.1676, 0.5449], ["Si", 0.3337, 0.4997, 0.5449], ["Si", 0.4997, 0.8332, 0.5448], ["Si", 0.4997, 0.3331, 0.5445], ["Si", 0.6671, 0.6676, 0.545], ["Si", 0.8337, 0.9997, 0.5448], ["Si", 0.6672, 0.1669, 0.5445], ["Si", 0.8337, 0.4999, 0.5445], ["Si", 0.9996, 0.8338, 0.5447], ["Si", 0.9999, 0.3338, 0.5448], ["C", 0.1667, 0.5, 0.5309], ["C", 0.3333, 0.8333, 0.5309], ["C", 0.1667, 1.0, 0.5309], ["C", 0.3333, 0.3333, 0.5309], ["C", 0.5, 0.6667, 0.5309], ["C", 0.5, 0.1667, 0.5309], ["C", 0.6667, 0.5, 0.5309], ["C", 0.8333, 0.8333, 0.5309], ["C", 0.6667, 1.0, 0.5309], ["C", 0.8333, 0.3333, 0.5309], ["C", 0.0, 0.6667, 0.5309], ["C", 0.0, 0.1667, 0.5309], ["Si", 0.1667, 0.5, 0.4894], ["Si", 0.3333, 0.8333, 0.4894], ["Si", 0.1667, 1.0, 0.4894], ["Si", 0.3333, 0.3333, 0.4894], ["Si", 0.5, 0.6667, 0.4894], ["Si", 0.5, 0.1667, 0.4894], ["Si", 0.6667, 0.5, 0.4894], ["Si", 0.8333, 0.8333, 0.4894], ["Si", 0.6667, 1.0, 0.4894], ["Si", 0.8333, 0.3333, 0.4894], ["Si", 0.0, 0.6667, 0.4894], ["Si", 0.0, 0.1667, 0.4894], ["C", 0.1667, 0.6667, 0.4756], ["C", 0.3333, 0.0, 0.4756], ["C", 0.1667, 0.1667, 0.4756], ["C", 0.3333, 0.5, 0.4756], ["C", 0.5, 0.8333, 0.4756], ["C", 0.5, 0.3333, 0.4756], ["C", 0.6667, 0.6667, 0.4756], ["C", 0.8333, 0.0, 0.4756], ["C", 0.6667, 0.1667, 0.4756], ["C", 0.8333, 0.5, 0.4756], ["C", 0.0, 0.8333, 0.4756], ["C", 0.0, 0.3333, 0.4756], ["Si", 0.1667, 0.6667, 0.4343], ["Si", 0.3333, 0.0, 0.4343], ["Si", 0.1667, 0.1667, 0.4343], ["Si", 0.3333, 0.5, 0.4343], ["Si", 0.5, 0.8333, 0.4343], ["Si", 0.5, 0.3333, 0.4343], ["Si", 0.6667, 0.6667, 0.4343], ["Si", 0.8333, 0.0, 0.4343], ["Si", 0.6667, 0.1667, 0.4343], ["Si", 0.8333, 0.5, 0.4343], ["Si", 0.0, 0.8333, 0.4343], ["Si", 0.0, 0.3333, 0.4343], ["C", 1.0, 0.5, 0.4207], ["C", 0.1667, 0.8333, 0.4207], ["C", 0.0, 0.0, 0.4207], ["C", 0.1667, 0.3333, 0.4207], ["C", 0.3333, 0.6667, 0.4207], ["C", 0.3333, 0.1667, 0.4207], ["C", 0.5, 0.5, 0.4207], ["C", 0.6667, 0.8333, 0.4207], ["C", 0.5, 1.0, 0.4207], ["C", 0.6667, 0.3333, 0.4207], ["C", 0.8333, 0.6667, 0.4207], ["C", 0.8333, 0.1667, 0.4207], ["Si", 1.0, 0.5, 0.3792], ["Si", 0.1667, 0.8333, 0.3792], ["Si", 0.0, 0.0, 0.3792], ["Si", 0.1667, 0.3333, 0.3792], ["Si", 0.3333, 0.6667, 0.3792], ["Si", 0.3333, 0.1667, 0.3792], ["Si", 0.5, 0.5, 0.3792], ["Si", 0.6667, 0.8333, 0.3792], ["Si", 0.5, 1.0, 0.3792], ["Si", 0.6667, 0.3333, 0.3792], ["Si", 0.8333, 0.6667, 0.3792], ["Si", 0.8333, 0.1667, 0.3792], ["C", 0.1667, 0.6667, 0.3654], ["C", 0.3333, 0.0, 0.3654], ["C", 0.1667, 0.1667, 0.3654], ["C", 0.3333, 0.5, 0.3654], ["C", 0.5, 0.8333, 0.3654], ["C", 0.5, 0.3333, 0.3654], ["C", 0.6667, 0.6667, 0.3654], ["C", 0.8333, 0.0, 0.3654], ["C", 0.6667, 0.1667, 0.3654], ["C", 0.8333, 0.5, 0.3654], ["C", 0.0, 0.8333, 0.3654], ["C", 0.0, 0.3333, 0.3654], ["H", 0.1667, 0.6667, 0.342], ["H", 0.3333, 0.0, 0.342], ["H", 0.1667, 0.1667, 0.342], ["H", 0.3333, 0.5, 0.342], ["H", 0.5, 0.8333, 0.342], ["H", 0.5, 0.3333, 0.342], ["H", 0.6667, 0.6667, 0.342], ["H", 0.8333, 0.0, 0.342], ["H", 0.6667, 0.1667, 0.342], ["H", 0.8333, 0.5, 0.342], ["H", 0.0, 0.8333, 0.342], ["H", 0.0, 0.3333, 0.342], ["Si", 0.9963, 0.4954, 0.9992], ["Si", 0.1654, 0.8324, 0.0002], ["Si", 0.9949, 0.9945, 0.9996], ["Si", 0.1639, 0.3259, 0.9985], ["Si", 0.3304, 0.6652, 0.0011], ["Si", 0.3302, 0.1628, 0.0002], ["Si", 0.4972, 0.4993, 0.0002], ["Si", 0.6648, 0.8327, 0.9993], ["Si", 0.4977, 0.9987, 0.001], ["Si", 0.6636, 0.3302, 0.9996], ["Si", 0.8327, 0.6648, 0.0013], ["Si", 0.8301, 0.167, 1.0], ["C", 0.1627, 0.664, 0.0131], ["C", 0.3315, 0.9984, 0.0143], ["C", 0.1631, 0.1611, 0.0134], ["C", 0.3291, 0.4966, 0.0131], ["C", 0.4993, 0.8318, 0.014], ["C", 0.4971, 0.3318, 0.0129], ["C", 0.6651, 0.6662, 0.0134], ["C", 0.8306, 0.999, 0.0129], ["C", 0.6635, 0.1649, 0.0143], ["C", 0.8309, 0.4974, 0.0136], ["C", 0.9992, 0.8316, 0.014], ["C", 0.0003, 0.3313, 0.0132], ["Si", 0.1654, 0.6658, 0.0549], ["Si", 0.3329, 0.9999, 0.0553], ["Si", 0.1656, 0.1653, 0.0548], ["Si", 0.332, 0.4989, 0.0548], ["Si", 0.5006, 0.8333, 0.0552], ["Si", 0.4996, 0.3329, 0.0547], ["Si", 0.6662, 0.6668, 0.055], ["Si", 0.8327, 0.9999, 0.0547], ["Si", 0.666, 0.1664, 0.0551], ["Si", 0.8329, 0.4993, 0.0549], ["Si", 0.0003, 0.8334, 0.0552], ["Si", 0.0004, 0.3331, 0.0546], ["C", 0.1667, 0.5, 0.0687], ["C", 0.3333, 0.8333, 0.0687], ["C", 0.1667, 1.0, 0.0687], ["C", 0.3333, 0.3333, 0.0687], ["C", 0.5, 0.6667, 0.0687], ["C", 0.5, 0.1667, 0.0687], ["C", 0.6667, 0.5, 0.0687], ["C", 0.8333, 0.8333, 0.0687], ["C", 0.6667, 1.0, 0.0687], ["C", 0.8333, 0.3333, 0.0687], ["C", 0.0, 0.6667, 0.0687], ["C", 0.0, 0.1667, 0.0687], ["Si", 0.1667, 0.5, 0.1102], ["Si", 0.3333, 0.8333, 0.1102], ["Si", 0.1667, 1.0, 0.1102], ["Si", 0.3333, 0.3333, 0.1102], ["Si", 0.5, 0.6667, 0.1102], ["Si", 0.5, 0.1667, 0.1102], ["Si", 0.6667, 0.5, 0.1102], ["Si", 0.8333, 0.8333, 0.1102], ["Si", 0.6667, 1.0, 0.1102], ["Si", 0.8333, 0.3333, 0.1102], ["Si", 0.0, 0.6667, 0.1102], ["Si", 0.0, 0.1667, 0.1102], ["C", 0.1667, 0.6667, 0.124], ["C", 0.3333, 0.0, 0.124], ["C", 0.1667, 0.1667, 0.124], ["C", 0.3333, 0.5, 0.124], ["C", 0.5, 0.8333, 0.124], ["C", 0.5, 0.3333, 0.124], ["C", 0.6667, 0.6667, 0.124], ["C", 0.8333, 0.0, 0.124], ["C", 0.6667, 0.1667, 0.124], ["C", 0.8333, 0.5, 0.124], ["C", 0.0, 0.8333, 0.124], ["C", 0.0, 0.3333, 0.124], ["Si", 0.1667, 0.6667, 0.1653], ["Si", 0.3333, 0.0, 0.1653], ["Si", 0.1667, 0.1667, 0.1653], ["Si", 0.3333, 0.5, 0.1653], ["Si", 0.5, 0.8333, 0.1653], ["Si", 0.5, 0.3333, 0.1653], ["Si", 0.6667, 0.6667, 0.1653], ["Si", 0.8333, 0.0, 0.1653], ["Si", 0.6667, 0.1667, 0.1653], ["Si", 0.8333, 0.5, 0.1653], ["Si", 0.0, 0.8333, 0.1653], ["Si", 0.0, 0.3333, 0.1653], ["C", 1.0, 0.5, 0.1789], ["C", 0.1667, 0.8333, 0.1789], ["C", 0.0, 0.0, 0.1789], ["C", 0.1667, 0.3333, 0.1789], ["C", 0.3333, 0.6667, 0.1789], ["C", 0.3333, 0.1667, 0.1789], ["C", 0.5, 0.5, 0.1789], ["C", 0.6667, 0.8333, 0.1789], ["C", 0.5, 1.0, 0.1789], ["C", 0.6667, 0.3333, 0.1789], ["C", 0.8333, 0.6667, 0.1789], ["C", 0.8333, 0.1667, 0.1789], ["Si", 1.0, 0.5, 0.2204], ["Si", 0.1667, 0.8333, 0.2204], ["Si", 0.0, 0.0, 0.2204], ["Si", 0.1667, 0.3333, 0.2204], ["Si", 0.3333, 0.6667, 0.2204], ["Si", 0.3333, 0.1667, 0.2204], ["Si", 0.5, 0.5, 0.2204], ["Si", 0.6667, 0.8333, 0.2204], ["Si", 0.5, 1.0, 0.2204], ["Si", 0.6667, 0.3333, 0.2204], ["Si", 0.8333, 0.6667, 0.2204], ["Si", 0.8333, 0.1667, 0.2204], ["C", 0.1667, 0.6667, 0.2342], ["C", 0.3333, 0.0, 0.2342], ["C", 0.1667, 0.1667, 0.2342], ["C", 0.3333, 0.5, 0.2342], ["C", 0.5, 0.8333, 0.2342], ["C", 0.5, 0.3333, 0.2342], ["C", 0.6667, 0.6667, 0.2342], ["C", 0.8333, 0.0, 0.2342], ["C", 0.6667, 0.1667, 0.2342], ["C", 0.8333, 0.5, 0.2342], ["C", 0.0, 0.8333, 0.2342], ["C", 0.0, 0.3333, 0.2342], ["H", 0.1667, 0.6667, 0.2576], ["H", 0.3333, 0.0, 0.2576], ["H", 0.1667, 0.1667, 0.2576], ["H", 0.3333, 0.5, 0.2576], ["H", 0.5, 0.8333, 0.2576], ["H", 0.5, 0.3333, 0.2576], ["H", 0.6667, 0.6667, 0.2576], ["H", 0.8333, 0.0, 0.2576], ["H", 0.6667, 0.1667, 0.2576], ["H", 0.8333, 0.5, 0.2576], ["H", 0.0, 0.8333, 0.2576], ["H", 0.0, 0.3333, 0.2576], ["O", 0.3942, 0.4005, 0.7275], ["Ti", 0.8253, 0.3322, 0.9439], ["O", 0.1875, 0.1736, 0.8586], ["O", 0.8331, 0.0428, 0.6831], ["Ti", 0.8406, 0.8112, 0.9415], ["O", 0.2845, 0.7569, 0.8573], ["O", 0.1676, 0.3018, 0.9631], ["Ti", 0.7919, 0.6168, 0.7188], ["O", 0.6617, 0.8529, 0.6363], ["O", 0.846, 0.5571, 0.6858], ["O", 0.6641, 0.1853, 0.7957], ["O", 0.1363, 0.6393, 0.684], ["Ga", 0.2121, 0.2329, 0.7206], ["O", 0.3384, 0.6803, 0.9653], ["Ti", 0.4889, 0.0176, 0.7909], ["O", 0.136, 0.153, 0.6841], ["O", 0.6349, 0.6235, 0.7393], ["Ti", 0.8694, 0.2485, 0.8155], ["O", 0.0628, 0.3072, 0.8223], ["O", 0.3184, 0.6525, 0.6352], ["O", 0.4873, 0.4945, 0.7892], ["O", 0.8228, 0.1811, 0.9647], ["Ti", 0.6573, 0.9754, 0.6647], ["Ti", 0.2012, 0.2002, 0.9332], ["O", 0.2401, 0.0908, 0.7382], ["O", 0.2251, 0.0379, 0.9146], ["O", 0.8529, 0.2617, 0.9093], ["Ti", 0.529, 0.5004, 0.8334], ["O", 0.66, 0.3319, 0.6347], ["O", 0.7959, 0.0518, 0.8169], ["O", 0.0523, 0.5264, 0.7361], ["Ti", 0.8086, 0.6108, 0.8907], ["O", 0.455, 0.7047, 0.7465], ["O", 0.6076, 0.7138, 0.8199], ["O", 0.3274, 0.5349, 0.6885], ["O", 0.0593, 0.6536, 0.8115], ["Ti", 0.1918, 0.5243, 0.662], ["O", 0.9633, 0.743, 0.7326], ["O", 0.9744, 0.612, 0.8715], ["O", 0.5019, 0.0106, 0.7504], ["O", 0.0165, 0.5215, 0.6358], ["Ga", 0.4669, 0.8599, 0.7258], ["O", 0.9759, 0.9727, 0.9635], ["O", 0.8248, 0.3103, 0.8484], ["O", 0.8384, 0.6534, 0.6357], ["O", 0.7913, 0.2396, 0.7316], ["O", 0.0244, 0.3401, 0.6831], ["Ti", 0.7137, 0.8933, 0.8401], ["Ti", 0.1064, 0.5836, 0.7798], ["O", 0.3988, 0.897, 0.916], ["Ti", 0.7313, 0.3028, 0.761], ["O", 0.4838, 0.9863, 0.965], ["Ti", 0.4876, 0.531, 0.926], ["Ti", 0.4772, 0.8126, 0.9426], ["O", 0.1515, 0.3433, 0.6363], ["O", 0.6507, 0.6282, 0.6872], ["O", 0.6822, 0.6349, 0.9181], ["O", 0.7436, 0.4774, 0.7497], ["Ti", 0.9184, 0.4004, 0.8816], ["O", 0.836, 0.1562, 0.6355], ["Ti", 0.1226, 0.7269, 0.7214], ["Ga", 0.0103, 0.6764, 0.6583], ["O", 0.3224, 0.1479, 0.9638], ["Ti", 0.0466, 0.9976, 0.8805], ["O", 0.6612, 0.832, 0.962], ["Ti", 0.5332, 0.4355, 0.7551], ["Ti", 0.9855, 0.342, 0.722], ["O", 0.1576, 0.8433, 0.6348], ["Ti", 0.5181, 0.1743, 0.6618], ["Ti", 0.1193, 0.7411, 0.8468], ["O", 0.4936, 0.5056, 0.9645], ["O", 0.5935, 0.0926, 0.686], ["O", 0.2661, 0.5734, 0.7924], ["O", 0.4929, 0.8569, 0.7997], ["O", 0.1422, 0.9211, 0.8556], ["O", 0.1929, 0.7532, 0.7604], ["O", 0.3424, 0.0264, 0.8086], ["O", 0.0207, 0.025, 0.6366], ["O", 0.5252, 0.4978, 0.6352], ["Ti", 0.3352, 0.1173, 0.8426], ["O", 0.4423, 0.0799, 0.8662], ["O", 0.6036, 0.9121, 0.8665], ["Ti", 0.4995, 0.6218, 0.7082], ["O", 0.0711, 0.8502, 0.6835], ["O", 0.9125, 0.3844, 0.7831], ["O", 0.1754, 0.8444, 0.964], ["O", 0.4606, 0.6811, 0.9159], ["O", 0.6687, 0.3253, 0.9639], ["Ti", 0.9874, 0.1694, 0.6616], ["Ti", 0.3116, 0.9838, 0.941], ["O", 0.8385, 0.6789, 0.9653], ["O", 0.3123, 0.8795, 0.7139], ["O", 0.3479, 0.3518, 0.9133], ["O", 0.0991, 0.4176, 0.8785], ["O", 0.52, 0.2488, 0.7525], ["O", 0.9806, 0.4801, 0.9634], ["O", 0.3414, 0.1493, 0.6353], ["O", 0.802, 0.4596, 0.9095], ["O", 0.4627, 0.3071, 0.8321], ["O", 0.3693, 0.489, 0.8489], ["Ga", 0.4365, 0.9093, 0.8753], ["O", 0.8783, 0.9244, 0.8609], ["Ti", 0.1705, 0.0112, 0.663], ["Ti", 0.1795, 0.3469, 0.8535], ["Ti", 0.3897, 0.0842, 0.7258], ["O", 0.5213, 0.0171, 0.6355], ["O", 0.9374, 0.8141, 0.9081], ["O", 0.5531, 0.8216, 0.695], ["O", 0.6807, 0.5606, 0.8607], ["Ti", 0.4569, 0.6744, 0.7877], ["O", 0.3462, 0.0934, 0.6862], ["Ti", 0.6639, 0.4983, 0.6596], ["O", 0.0463, 0.1239, 0.909], ["O", 0.5701, 0.3423, 0.6836], ["O", 0.0816, 0.2673, 0.7389]]}, "definitions": "The barrier for holes is the channel's valence edge less the insulator's, and that for electrons is the insulator's conduction edge less the channel's. By our own rule, the glass's valence edge passes over one filled level for every 20 anions, which in oxides usually puts it 0.2 to 0.7 eV under the highest, and with nitrogen can put it further. Its conduction edge passes over up to as many empty levels that are spread over fewer than ten atoms.", "run_times": ["r²SCAN and HSE06 on the channel's crystal (8 atoms): 8 s on 16 vCPUs (Intel Xeon).", "melt, quench and vibrations of the glass with PET-MAD, 6 runs (106 atoms): 951 to 2,328 s each on 4 vCPUs (AMD EPYC, Intel Xeon).", "r²SCAN relaxation of the glass in the DFT code, 6 runs (106 atoms): 289 to 1,192 s each on 16 vCPUs (AMD EPYC, Intel Xeon).", "levels of the glass in the DFT code, once with HSE06 and twice with dielectric-dependent PBE0, 6 runs (106 atoms): 273 to 682 s each on 16 vCPUs (AMD EPYC, Intel Xeon).", "melt and quench of the insulator on the channel with PET-MAD, 10 runs (283 atoms): 1,093 to 3,606 s each on 16 vCPUs (AMD EPYC).", "r²SCAN relaxation of the stack in the DFT code, 10 runs (379 atoms): 223 to 860 s each on 16 vCPUs (Intel Xeon)."]}